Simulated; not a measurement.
{"formula": "AgZnPS4", "space_group": "Pna2_1", "property": "point defect", "of": {"defect": "S on Zn's site"}, "method": {"name": "r²SCAN supercell at one k-point, searched from several starting structures in PBEsol, corrected for its size, and set against HSE06's band edges", "program": "VASP 6.6.1, with our DFT code for the band edges and the permittivity, and pydefect 0.10.1 for the correction", "known_error": "This sort of defect wasn't checked systematically, but donors' levels deeper than 0.1 eV were 0.4 eV from measured ones on average, and anion vacancies' 0.6 eV, and localised holes were up to 0.8 eV too deep; formation energies were 0.5 eV off for Schottky and Frenkel pairs, nearly all in halides, and a like calculation of neutral oxygen vacancies was 0.8 eV off."}, "notes": ["Charges from +4 to −2 were calculated, in a supercell of 56 atoms whose images lie 9.8 Å apart. There, at one mean-value k-point, away from Γ, VASP relaxed 28 defect structures with PBEsol, and then, with r²SCAN, the best at each charge that the defect held. A relaxation stops, often at its first step in the second functional, once it is predicted to gain under 4 meV more in the first or 8 meV in the second, and that gain is counted. One that runs out of steps may have up to 50 meV left. The size correction (after Kumagai and Oba) uses a static permittivity of 8.4 to 8.7 by axis.", "The remaining notes are on the crystal's structure and ground state.", "r²SCAN puts Cu's and Ag's filled d levels too high, so such a compound's gap is typically 0.6 to 1.1 eV too narrow, and can close."], "caution": "Some of these results are doubtful; see the notes after them.", "values": {"host_band_gap_eV": 3.4, "stable_charges": [2, 1, 0, -1, -2], "transition_levels": [{"charges": "+2/+1", "above_valence_band_eV": 0.07, "below_conduction_band_eV": 3.32}, {"charges": "+1/0", "above_valence_band_eV": 0.37, "below_conduction_band_eV": 3.02}, {"charges": "0/-1", "above_valence_band_eV": null, "below_conduction_band_eV": null}, {"charges": "-1/-2", "above_valence_band_eV": 2.1, "below_conduction_band_eV": 1.29, "kind": "hole localised at the defect"}], "formation_energy_with_fermi_level_at_valence_band_top_eV": {"+2": 0.99, "+1": 1.07, "0": 1.44, "-1": 3.03, "-2": 5.14}, "formation_energy_with_fermi_level_in_mid_gap_eV": 1.34, "growth_for_these_energies": {"favours_the_defect": "most", "chemical_potentials_from_elements_at_0_K_eV": {"S": 0.0, "Zn": -2.06}, "in_equilibrium_with": ["elemental S", "solid P₂S₇ from the Materials Project", "solid Ag₄P₂S₇ from the Materials Project"]}, "opposite_growth": {"chemical_potentials_from_elements_at_0_K_eV": {"S": -0.31, "Zn": -1.65}, "in_equilibrium_with": ["solid ZnS from the Materials Project", "solid Ag₂ZnP₂S₆ from the Materials Project"], "adds_to_formation_energy_eV": 0.72}, "unpaired_electrons": {"+2": 0, "+1": 1, "0": 0, "-1": 1, "-2": 0}, "capture_of_a_carrier": {"charge_before": -1, "captures": "electron", "zero_phonon_line_eV": 1.29, "relaxation_energy_eV": 0.33, "mean_phonon_energy_meV": 30, "huang_rhys_factor": null, "classical_barrier_to_nonradiative_capture_eV": 0.69, "emission_peak_if_radiative_eV": 0.96, "emission_width_at_300_K_eV": 0.33}}, "structure": {"cell": {"a": 12.589, "b": 7.609, "c": 6.117}, "sites": [["Ag", "4a", 0.0731, 0.2195, 0], ["Zn", "4a", 0.1589, 0.4846, 0.4966], ["P", "4a", 0.0952, 0.7314, 0.9945], ["S", "4a", 0.0624, 0.2326, 0.4133], ["S", "4a", 0.113, 0.7482, 0.3295], ["S", "4a", 0.168, 0.9465, 0.8549], ["S", "4a", 0.1696, 0.5099, 0.881]], "relaxed_in": "r²SCAN", "starting_structure": "a measured one from the Crystallography Open Database"}, "ground_state": {"method": "r²SCAN", "program": "our DFT code", "energy_above_hull_meV_per_atom": 0, "magnetic_order": "none"}, "notes_on_the_results": {"notes": ["Aligned by the mean electrostatic potential, HSE06's valence-band top lies 0.48 eV below r²SCAN's, and its conduction-band bottom 0.27 eV above r²SCAN's, whose gap is 2.64 eV with the supercell's settings. Unless it is said below, a deep level stays put while those edges move, so its depth changes by that edge's shift.", "The level (0/−1) isn't settled, since if the localised hole comes out too deep, it comes out too near the valence band. The crossing (0/−2) doesn't depend on that, and lies 1.85 eV above the valence-band top. At the level (−1/−2) the hole is localised on and around one S (one with 1 S neighbour). Its energy is taken from the orbital that it empties, in the distorted cell with that orbital filled, since r²SCAN would spread it out, and moves with the valence-band top from r²SCAN to HSE06.", "At a charge of +2, it has 2 S at 2.06 to 2.09 Å, where Zn had 4 S at 2.32 to 2.36 Å (of which 2 S are now 2.82 Å away), and lies 0.3 Å off the site. At a charge of +1, with one unpaired electron and 58% of the atoms' spin on four S, it has 2 S at 2.03 to 2.15 Å, where Zn had 4 S at 2.32 to 2.36 Å (of which 2 S are now 2.81 to 3.12 Å away), and lies 0.7 Å off the site. At a charge of 0, it has 2 S at 2.07 to 2.10 Å, where Zn had 4 S at 2.32 to 2.36 Å (of which 2 S are now 2.85 to 3.22 Å away), and lies 0.9 Å off the site. At a charge of −2, it has 1 S at 2.06 Å and 1 Ag at 2.51 Å, where Zn had 4 S at 2.32 to 2.36 Å (of which 3 S are now 2.65 to 3.43 Å away), and lies 1.3 Å off the site, and one S atom has moved 0.8 Å away from the defect's site. At a charge of −1 the defect has the localised hole. 38% of its orbital is on one S, with 22% on one Ag and 15% in all on two more S nearby. The first S's bond to S, of 2.06 Å, shortens by 0.05 Å.", "At a charge of −1 the defect can capture an electron from the conduction-band bottom, which frees 1.29 eV. The atoms then move, by 6.1 amu^½ Å in mass-weighted distance, and give 0.33 eV to phonons, so the emission peaks at 0.96 eV. Of that relaxation, 0.10 eV is the correction for the cell's size, mostly for the ions' polarisation beyond it. The motion and its forces are only those within the cell. By the forces that set off that motion, the phonons' mean energy is 30 meV, and so the Huang–Rhys factor is 11. That makes the band 0.24 eV wide at half its height in the cold, and 0.33 eV at 300 K. The two states' parabolas cross 0.69 eV up, which is the classical barrier to capture without light. Any error in HSE06's gap passes into these energies. Stiff modes rule the phonons' mean energy, and far softer ones the atoms' motion, so that Huang–Rhys factor can't be trusted. The electron is taken from its band's edge, though by this method it first traps itself in this crystal, by 0.32 eV, which would lower the zero-phonon line by as much. In our tests in GaN, this method's emission peaks were 0.15 to 0.9 eV too low.", "That near the valence-band top, and at so high a charge, (+2/+1) may not lie in the gap at all, given the error of the correction for the cell's size.", "These numbers aren't settled, and are only for information. Counted from the valence-band top, the runs put the level (0/−1) at 1.59 eV.", "With the Fermi level less than 0.83 eV below the conduction-band bottom its energy is below zero, so it would form until it had pushed the Fermi level back.", "The level (+2/+1) lies inside r²SCAN's own valence band, and would leave the gap if it moved with that edge to HSE06's. The level (+1/0) lies inside r²SCAN's own valence band, and would leave the gap if it moved with that edge to HSE06's. The charge −1 is stable by only 0.26 eV, which is within this method's error, so it may not be stable at all. Only the nearest neighbours are listed, so longer bonds may be left out. HSE06 often makes so wide a gap too narrow, by a few tenths of an eV or, in the widest, by over 2 eV, so levels may lie further from one edge or both than is given, and one just inside the true gap may be missed. The edges' error also passes into the formation energies of charged states, and of those with a shallow or localised carrier."]}, "run_times": {"this_property": ["Our DFT code, r²SCAN single point (28 atoms, 18 k-points): 26 s on 4 vCPUs (AMD EPYC).", "Our DFT code, HSE06 single point with band energies (28 atoms, 18 k-points, bands at 5 k-points): 3.5 min on 32 vCPUs (AMD EPYC).", "Our DFT code, r²SCAN single point with band energies (28 atoms, 32 k-points, bands at 4 k-points): 37 s on 4 vCPUs (AMD EPYC).", "Our DFT code, r²SCAN DFPT Γ-point phonons, permittivity and Born charges with their ground state (28 atoms, 36 k-points, further k-points of its own for the field's response): 5.1 min on 16 vCPUs (AMD EPYC).", "pydefect, finite-size charge corrections, 33 runs: 2 to 3 s each on 4 vCPUs, summing to 71 s.", "Its runs, timed or not, include those on the perfect crystal, and any on an element, but not those behind its hull of competing phases."]}}